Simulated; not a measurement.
{"property": "XPS core-level shifts at a defect", "host": "4H-SiC", "formula": "SiC", "space_group": "P6_3mc", "defect": "N on a site of C next to S on a site of C", "symbol": "N_C–S_C(+1)", "charge": 1, "series": ["Core-level shifts of S in 4H-SiC", "Core-level shifts of N in 4H-SiC", "Core-level shifts of the host's atoms around a guest on a site of C next to S on a site of C in 4H-SiC"], "method": "Every value is calculated by DFT, and not measured, in the plane-wave PAW program VASP 6.6.1. The cell has 160 sites, on a lattice from r²SCAN in our DFT code, with one mean-value k-point, a cutoff of 410 eV and the PAW files C, N, S_GW and Si_GW. The start is the lowest state of this charge in an earlier search of many sites, shapes and spins, in r²SCAN and HSE06. Its relaxation is in the meta-GGA r²SCAN, as a closed shell. That state's bonds, charges and core levels are used to choose at most three atoms, within 5.5 Å of the defect. On that structure, r²SCAN, the screened hybrid HSE06 and the GGA PBEsol give each one's binding energy as the difference of two total energies (ΔSCF), without and with a whole core hole. Its electron leaves the cell, the valence electrons relax, and the atoms and the other core electrons are held. The hole has no spin, and there is no spin–orbit coupling. Such an energy holds a constant of the PAW file, so only its shift is given, from a reference in the same supercell. Our own code aligns each cell with the perfect one by its far atoms' core levels, and takes out the potential of a charged defect's images, as Kumagai and Oba's point charges (Phys. Rev. B 89, 195205) in the crystal's calculated static permittivity. Bader charges are from critic2, with the smooth valence density summed in the whole density's basins, so they can differ from all-electron ones. The warm-ups start from neutral atoms' density, which in a charged cell draws a harmless warning from VASP's mixer (BRMIX).", "definitions": "A positive shift is to a higher binding energy. It's that between two peaks of one sample, with one Fermi level, in the limit of few defects. A defect that moves the Fermi level also moves all the peaks together, which isn't counted. A charged defect's own potential is counted, with no screening by free carriers or by a nearby defect of the other sign. The initial-state part is from the Kohn–Sham core level in the ground state, and the screening part is the rest, which is negative where the electrons screen the hole better than at the reference. The final state is the one that an SCF with a closed shell reached, and there are no satellites, widths or intensities. Few atoms lie beside a dilute defect, so a shift doesn't show that its peak could be seen. A small v is a vacancy.", "lab_check": "This method missed its lab check, whose mark was a mean miss of 25%. On 36 shifts of a host's atom with one or two known bonds changed, r²SCAN's mean miss was 0.63 eV, or 56% of the measured shifts' mean size (59% in HSE06 and 52% in PBEsol). Of the 34 that were measured at 0.3 eV or more, it gave 33 the right sign and 1 almost no shift, but it gave the smaller shift of Si–H in silicon the wrong sign. All are lines of O, C, Si, Ge or As, so no metal's line was checked, and none was measured at a lone defect in a bulk crystal. They are of the same bond at a surface, at an interface or in a film, where its strain, screening and charge differ. Our shift was too large in 13 of the 14 where our defect was charged (mostly O–H), and too small in 15 of the 22 where it was neutral. On 6 shifts between two forms of a guest, mostly in heavily doped or implanted samples, r²SCAN's mean miss was 2.55 eV (89%), with every sign right. Most of that miss is from two shifts in SiO₂ between forms of opposite charge, which it made about 2.5 times too large.", "known_error": "In our tests in r²SCAN, a cell about twice as large moved 35 shifts at 16 charged defects by a mean 0.02 eV (1.5% of their mean size) and at most 0.08, and 12 shifts at 6 neutral ones by a mean 0.04 eV (6%) and at most 0.15, at a deep defect in silicon. A cutoff of 600 eV with harder PAW files for the light elements moved 20 shifts by a mean 0.01 eV (0.7%). Like atoms' core levels in the perfect cells differ by up to 0.04 eV, and mostly by under 0.01, so a shift of under 0.1 eV means little. Searching 61 defects again, with three times the random moves, found a lower state at 7 of their 183 stable charges (4%).", "notes": ["In our tests on a few gas molecules, the frozen core of this PAW file for S made S 2p shifts about 6% larger than all-electron ΔSCF's in PySCF.", "In our tests on a few gas molecules, the frozen core of this PAW file for Si made Si 2p shifts about 10% larger than all-electron ΔSCF's in PySCF with bonds to F or Cl, and about 20% with bonds to O."], "lines": [{"line": "S 2p", "atom": "S1", "which": "the defect's own S", "neighbours_in_r²SCAN": "4 Si at 2.16 to 2.48 Å", "Bader_charge_in_r²SCAN_e": -1.53, "against": "the line of S_C(+2) in the same crystal", "shift_eV": {"r²SCAN": -1.0, "HSE06": -1.02, "PBEsol": -0.95}, "agreement_between_methods": "The three methods agree on the sign. They span 0.07 eV, or 7% of their mean size.", "parts_in_r²SCAN_eV": {"initial_state": -0.99, "screening": -0.01}, "alignment_and_images_included_in_r²SCAN_eV": -0.34, "reference_sites_in_r²SCAN": [{"neighbours": "4 Si at 2.18 to 2.19 Å", "Bader_charge_e": -1.59}]}, {"line": "N 1s", "atom": "N2", "which": "the defect's own N", "neighbours_in_r²SCAN": "4 Si at 1.82 to 2.06 Å", "Bader_charge_in_r²SCAN_e": -2.3, "against": "the line of N_C(+1) in the same crystal", "shift_eV": {"r²SCAN": -0.86, "HSE06": -0.9, "PBEsol": -0.76}, "agreement_between_methods": "The three methods agree on the sign. They span 0.14 eV, or 17% of their mean size.", "parts_in_r²SCAN_eV": {"initial_state": -0.65, "screening": -0.21}, "alignment_and_images_included_in_r²SCAN_eV": 0.07, "reference_sites_in_r²SCAN": [{"neighbours": "4 Si at 1.91 to 1.92 Å", "Bader_charge_e": -2.29}]}, {"line": "Si 2p", "atom": "Si5", "which": "the Si whose bonds the defect changes most, or one of several such, which is on or near a site of its own, 1.9 Å from the nearest part of the defect", "neighbours_in_r²SCAN": "2 C at 1.85 to 1.86 Å, 1 N at 1.87 Å, 3 Si at 2.40 to 2.58 Å and 1 S at 2.48 Å", "Bader_charge_in_r²SCAN_e": 1.87, "against": "the line of Si on the same kind of site in the perfect crystal", "shift_eV": {"r²SCAN": 0.04, "HSE06": 0.02, "PBEsol": 0.1}, "shift_from_the_mean_line_of_all_its_sites_eV": {"r²SCAN": 0.02, "HSE06": 0.0, "PBEsol": 0.08}, "agreement_between_methods": "The three methods agree that it's within 0.1 eV of zero. They span 0.08 eV.", "parts_in_r²SCAN_eV": {"initial_state": 0.34, "screening": -0.3}, "alignment_and_images_included_in_r²SCAN_eV": 0.41, "reference_sites_in_r²SCAN": [{"is_this_atom's": true, "share": 0.5, "neighbours": "4 C at 1.88 to 1.89 Å", "Bader_charge_e": 2.74, "shift_from_the_mean_eV": -0.02}, {"share": 0.5, "neighbours": "4 C at 1.89 to 1.90 Å", "Bader_charge_e": 2.73, "shift_from_the_mean_eV": 0.02}]}], "structure_in_r²SCAN": {"shape": "One S lies on a 4-fold site of C, with 4 Si at 2.16 to 2.48 Å. One N lies on a 4-fold site of C, with 4 Si at 1.82 to 2.06 Å. Those two atoms are 2.98 Å apart. Of the host's other atoms, these have drawn together: Si–Si from 3.08 to 2.40 Å, Si–Si from 3.08 to 2.57 Å and Si–Si from 3.08 to 2.58 Å. The site of C that holds S is of kind 1 of 2, which has 4 Si at 1.88 to 1.90 Å in the perfect crystal. The site of C that holds N is of kind 2 of 2, which has 4 Si at 1.89 Å in the perfect crystal.", "largest_force_eV_per_Å": 0.02, "triplet_above_the_closed_shell_at_this_structure_and_k_point_eV": 1.38, "nearest_and_most_shifted_atoms": {"columns": "atom, x, y and z (Å from the defect's middle), Bader charge (e), and initial-state shift (eV; C 1s, N 1s, S 2p and Si 2p) from its own site in the perfect crystal, or for one of the defect's own atoms from its reference", "rows": ["S1 0.000 -0.765 -1.280 -1.53 -0.99", "N2 0.001 0.765 1.280 -2.30 -0.65", "Si3 1.548 0.001 1.845 +2.79 +0.82", "Si4 -1.550 -0.003 1.842 +2.79 +0.86", "Si5 -0.001 1.562 -0.411 +1.87 +0.34", "Si6 -0.003 2.789 1.647 +2.53 +0.52", "Si7 1.740 -1.861 -0.623 +2.72 +0.93", "Si8 -1.744 -1.866 -0.627 +2.73 +0.96", "Si9 0.000 -0.848 -3.462 +2.71 +0.92", "C10 1.551 -1.758 1.210 -2.75 +0.60", "C11 1.535 0.033 3.711 -2.73 +0.34", "C12 -1.539 0.029 3.707 -2.73 +0.35", "C13 -1.558 -1.768 1.207 -2.74 +0.64", "Si14 -0.002 0.941 4.313 +2.74 +0.28", "C15 -0.005 2.693 3.628 -2.69 +0.23", "C16 -1.585 1.834 -1.336 -2.75 +0.35", "C17 -1.559 -3.552 -1.336 -2.73 +0.60"]}, "references": {"N_C(+1)": "One N lies on a 4-fold site of C, with 4 Si at 1.91 to 1.92 Å. The site of C that holds N is of kind 1 of 2, which has 4 Si at 1.88 to 1.90 Å in the perfect crystal.", "S_C(+2)": "One S lies on a 4-fold site of C, with 4 Si at 2.18 to 2.19 Å. The site of C that holds S is of kind 1 of 2, which has 4 Si at 1.88 to 1.90 Å in the perfect crystal."}, "primitive_cell_Å": ["3.0779 0.0000 0.0000", "-1.5390 2.6655 0.0000", "0.0000 0.0000 10.0772"], "supercell_matrix": [[0, 4, 0], [2, -1, -1], [-5, -2, 0]], "nearest_image_Å": 12.3}, "run_times": ["r²SCAN relaxation in VASP, with core levels and a triplet's single point, 3 runs (160 atoms): 292 to 615 s each on 16 vCPUs (AMD EPYC).", "r²SCAN relaxation of the perfect cell in VASP, with core levels and Bader charges (160 atoms): 369 s on 16 vCPUs (AMD EPYC).", "r²SCAN single point in VASP, and its Bader charges in critic2, 4 runs (160 atoms): 177 to 278 s each on 16 vCPUs (AMD EPYC, Intel Xeon).", "r²SCAN single points without a core hole and with each, in VASP, from a semilocal warm-up, 5 runs (160 atoms): 234 to 752 s each on 16 vCPUs (AMD EPYC, Intel Xeon).", "HSE06 single point without a core hole, in VASP, from a semilocal warm-up, 4 runs (160 atoms): 651 to 729 s each on 16 vCPUs (AMD EPYC, Intel Xeon).", "HSE06 single point with a core hole, in VASP, from a semilocal warm-up, 9 runs (160 atoms): 397 to 755 s each on 16 vCPUs (AMD EPYC, Intel Xeon).", "PBEsol single points without a core hole and with each, in VASP, from a semilocal warm-up, 5 runs (160 atoms): 180 to 299 s each on 16 vCPUs (AMD EPYC, Intel Xeon).", "PBEsol single point without a core hole, in VASP, from a semilocal warm-up (160 atoms): 72 s on 16 vCPUs (AMD EPYC)."]}